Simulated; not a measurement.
{"formula": "Y5ScZn6", "space_group": "Cmmm", "property": "orbital make-up of the electronic states", "method": {"name": "r²SCAN, with Löwdin's projections of the states", "program": "our DFT code", "known_error": "In our tests on 61 crystals, our DFT code and VASP agreed within 0.05 eV on a centre and 1 point on a share nine times in ten, but another choice of orbitals often changes a share by 10 to 60% of itself, and typically moves a centre by 0.1 eV, or by 0.3 for an early metal's d and 0.7 for a metal's p."}, "notes": ["Our DFT code projects the states on free atoms' orbitals, made orthogonal by Löwdin's method, and our own script averages over energy, so counts and shares are approximate.", "A shell's centre is the mean energy of the middle 80% of its filled states, over all its element's atoms, and its marks are the means around their 10% and 90% points. Its count includes its share of the bonds, so a formally empty shell has one too.", "In our tests against measurement (in arXiv:1505.05245 and arXiv:2007.11150), r²SCAN put the d states of Zn and Cd 1.6 to 3.2 eV too high.", "Energies are from the Fermi level, and states are counted down to −17 eV. A shell may have gaps between its marks, so its centre is a mean and needn't be a level. Weight in a distant band can pull a mark far out, and the centre too.", "Densities of states are of both spins, and are converged to about 5%, except beside narrow peaks and in dips. Those at the Fermi level are averaged over about 0.1 eV, so beside a steep edge they take in its tail.", "The rest of the states lies in shells that aren't named, such as most elements' outer s, or in no orbital, as between the atoms. Most metals' empty p shells aren't projected on, so their neighbours' counts and shares take in part of that weight.", "The d shells of Y and Sc are wide enough to take in part of the neighbours' states, so their weight in the filled states and at the Fermi level can be too high."], "values": {"filled_shells": {"Y 4d": {"electrons_per_atom": 2.6, "centre_eV": -1.76, "lower_mark_eV": -4.7, "upper_mark_eV": -0.2}, "Sc 3d": {"electrons_per_atom": 2.0, "centre_eV": -1.42, "lower_mark_eV": -4.4, "upper_mark_eV": -0.2}, "Zn 3d": {"electrons_per_atom": 9.9, "centre_eV": -7.2, "lower_mark_eV": -7.3, "upper_mark_eV": -7.1}}, "states_at_the_fermi_level_per_eV_per_atom": 0.88, "mean_states_per_eV_per_atom_in_ranges_from_the_fermi_level": {"−1.5 to 0 eV": 0.69, "−0.3 to 0 eV": 0.77, "0 to 0.3 eV": 0.9, "0 to 1.5 eV": 0.72}, "shares_at_the_fermi_level_percent": {"Y 4d": 63, "Sc 3d": 14, "Zn 3d": 1, "the rest": 22}, "states_at_the_fermi_level_per_eV_per_atom_of_its_element": {"Y 4d": 1.33, "Sc 3d": 1.49, "Zn 3d": 0.022}}, "structure": {"cell": {"a": 4.979, "b": 14.988, "c": 7.054}, "sites": [["Y", "2a", 0, 0, 0], ["Y", "4i", 0, 0.3302, 0], ["Y", "4j", 0, 0.3353, 0.5], ["Sc", "2d", 0, 0, 0.5], ["Zn", "4l", 0, 0.5, 0.2593], ["Zn", "8n", 0, 0.1611, 0.2598]], "relaxed_in": "r²SCAN", "starting_structure": "a calculated one from the Alexandria database"}, "ground_state": {"method": "r²SCAN", "program": "our DFT code", "energy_above_hull_meV_per_atom": 8, "magnetic_order": "none"}, "notes_on_the_results": {"notes": ["Within 1.5 eV of the Fermi level the density of states, per eV and atom and averaged over about 0.1 eV, is highest (1.27) at +1.45 eV. Within 1.5 eV of the Fermi level it is lowest (0.21) at +0.85 eV."]}, "run_times": {"this_property": ["Our DFT code, r²SCAN single point with density of states (12 atoms, 320 k-points, 1,960-point k-mesh for the density of states): 49 s on 16 vCPUs (AMD EPYC)."]}}